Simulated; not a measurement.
{"formula": "SrRuF5", "space_group": "C2/c", "property": "magnetic ground state among collinear orders", "method": {"name": "r²SCAN", "program": "dft", "known_error": "On insulators without a U in our tests, it told rightly whether a magnet has a net moment or is an antiferromagnet in 124 of 135, missed measured ordered moments by 0.4 μB on average, and gave an order to 9 of 22 that really have none. Its competing phases and elements may have used one too. Put on one zero, their energies agreed within 0.13 meV per atom in nine of ten, but about one magnetic run in fifty ended in another state."}, "notes": ["The moments are spins alone, and a site's is that within a sphere whose radius is about 0.4 of its atom's shortest bond. That holds only a third to three quarters of a 4d or 5d ion's spin.", "A label such as F3 counts that element's sites, in the structure's order."], "caution": "Some of these results are doubtful; see the notes after them.", "structure": {"cell": {"a": 9.497, "b": 6.801, "c": 7.944, "beta": 114.76}, "sites": [["Sr", "4e", 0, 0.4532, 0.25], ["Ru", "4a", 0, 0, 0], ["F", "4e", 0, 0.0842, 0.25], ["F", "8f", 0.0108, 0.2898, 0.9712], ["F", "8f", 0.2261, 0.0187, 0.6158]], "relaxed_in": "r²SCAN", "starting_structure": "a calculated one from the Alexandria database"}, "values": {"magnetic_order": "antiferromagnetic", "kind_of_order_is_decided_in_this_method": true, "net_moment_μB_per_formula_unit": 0.0, "site_moments_μB": {"Ru": [0.63, -0.63], "F3": [0.04, -0.04]}, "list_of_orders": [{"order": "the ground state's order (spins opposed in all of the Ru–Ru pairs at 3.97 Å, half at 5.84 Å and none at 6.80 Å)", "energy_meV_per_magnetic_atom": -1.3}, {"order": "spins opposed in all of the Ru–Ru pairs at 3.97 Å, half at 5.84 Å and all at 6.80 Å", "energy_meV_per_magnetic_atom": -1.3}, {"order": "spins opposed in half of the Ru–Ru pairs at 3.97 Å, 3/4 at 5.84 Å and none at 6.80 Å", "energy_meV_per_magnetic_atom": -0.6}, {"order": "spins opposed in half of the Ru–Ru pairs at 3.97 Å, 1/4 at 5.84 Å and none at 6.80 Å", "energy_meV_per_magnetic_atom": -0.6}, {"order": "parallel spins", "energy_meV_per_magnetic_atom": 0}]}, "ground_state": {"method": "r²SCAN", "program": "dft", "energy_above_hull_meV_per_atom": 51}, "notes_on_the_results": {"notes": ["By their coarse meshes of k-points, the list's energies can be several meV off.", "Spins are opposed in all of the Ru–Ru pairs at 3.97 Å. The spins form alternating (001) layers, 3.6 Å apart. The pairs that F bridges at over 140° are Ru–F–Ru at 3.97 Å (148°), all opposed.", "This is the lowest state found from ten collinear starts. The list's distances and energies, per Ru, are from rougher runs with fewer k-points, on the structure relaxed from parallel spins. With the full k-points, and relaxed only where that promised a gain, this state lies 1.2 meV per Ru below parallel spins. Relaxing this order promised next to no gain, so its structure is the one to which the parallel start relaxed. The list leaves out further states, from −0.5 up.", "Without a U, the gap in r²SCAN of a compound with moments on an open d shell can be several times too narrow.", "The ground state leaves out spin–orbit coupling, which is strong on Ru, and can change or remove the moments, and with them the order and any gap."]}}